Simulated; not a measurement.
{"material": "amorphous Si₄₄H₃₀C₁₉O₇ at 2.209 g/cm³", "nominal_atomic_percent": {"C": 19.0, "H": 30.0, "O": 7.0, "Si": 44.0}, "how_its_cells_were_made": "Learned potentials (NEPs) cooled 6 melts of about 126 atoms (starting temperature 3100 to 3600 K) at 6.7 to 31 K/ps, at the stated density. Of several coolings of each, the amorphous one of lowest energy was annealed by the learned potential PET-MAD. The amorphous ones were 1 from NEP89 and 5 from the NEP fitted to PBEsol. VASP, in r²SCAN+rVV10 without spin, then relaxed each glass's atoms at 0 K. Springs hindered gas molecules from forming while it was hot, and O from bonding to C or H. The density is an input. So fast a quench leaves far more dangling bonds than a real film has, and the composition may really crystallise or unmix.", "cell": "Number 4 of 6. One cell's values scatter about the glass's.", "atoms_in_the_cell": {"C": 24, "H": 38, "O": 9, "Si": 56}, "structure": {"method": "A learned potential's quench, last relaxed in r²SCAN+rVV10 by our DFT code.", "cubic_cell_side_angstrom": 11.538, "positions_angstrom": {"C": [[5.46, 6.16, 9.94], [2.15, 2.43, 1.0], [6.61, 10.13, 10.42], [7.5, 3.49, 1.27], [4.32, 0.7, 6.27], [1.89, 2.33, 7.03], [2.7, 5.43, 11.38], [5.04, 2.62, 8.19], [5.33, 5.6, 1.47], [2.43, 1.68, 3.97], [1.83, 10.96, 1.99], [6.81, 4.62, 3.97], [3.25, 4.5, 8.54], [6.22, 5.23, 7.11], [4.33, 0.43, 0.42], [6.88, 0.35, 1.48], [4.89, 2.59, 2.61], [2.59, 4.77, 2.83], [6.77, 2.52, 5.6], [4.79, 3.34, 11.1], [4.09, 3.78, 5.44], [0.13, 3.52, 4.86], [7.47, 3.88, 9.69], [4.53, 10.97, 3.37]], "H": [[11.46, 9.13, 10.29], [3.81, 9.37, 0.95], [2.34, 10.36, 10.87], [6.76, 9.76, 7.79], [0.82, 11.48, 7.82], [8.26, 8.0, 3.93], [6.76, 0.51, 7.48], [5.23, 8.6, 2.01], [7.88, 9.93, 5.21], [10.25, 5.15, 9.42], [3.18, 7.24, 1.94], [8.35, 11.4, 8.57], [10.77, 10.2, 2.44], [10.09, 3.14, 9.34], [5.26, 9.84, 5.72], [0.5, 3.75, 10.67], [2.11, 7.89, 4.51], [9.23, 10.56, 1.64], [8.76, 9.07, 9.05], [11.13, 3.75, 7.55], [9.49, 2.46, 5.48], [8.56, 0.3, 5.01], [2.22, 10.61, 4.74], [8.99, 4.09, 7.48], [8.44, 8.32, 11.18], [7.96, 6.47, 8.84], [7.34, 6.91, 2.6], [3.37, 7.99, 11.25], [9.69, 4.31, 11.37], [10.75, 1.6, 7.5], [9.03, 7.7, 7.47], [10.14, 7.36, 1.97], [10.31, 1.38, 9.84], [10.66, 10.37, 6.52], [6.61, 0.08, 4.91], [8.46, 1.84, 8.09], [8.68, 4.79, 5.85], [2.02, 5.75, 5.37]], "O": [[9.33, 1.53, 0.67], [7.77, 5.93, 0.06], [8.41, 2.16, 3.24], [6.56, 1.3, 10.26], [2.74, 1.8, 9.85], [0.23, 0.73, 5.35], [9.43, 10.82, 10.76], [0.09, 0.51, 0.2], [11.53, 1.52, 2.72]], "Si": [[2.71, 11.38, 3.58], [2.99, 2.9, 2.64], [3.08, 2.63, 8.48], [0.59, 1.91, 4.22], [2.01, 9.65, 7.77], [5.21, 11.18, 5.06], [6.07, 0.13, 11.29], [0.96, 1.01, 1.48], [5.18, 9.14, 3.4], [0.56, 9.55, 2.44], [8.21, 4.37, 11.35], [7.48, 9.26, 3.95], [4.65, 4.2, 7.24], [5.15, 0.72, 2.13], [2.32, 7.14, 10.63], [5.65, 9.75, 8.8], [6.18, 6.11, 3.08], [2.7, 7.54, 8.3], [8.02, 1.76, 1.56], [5.85, 1.55, 6.95], [4.65, 7.15, 4.55], [0.74, 5.22, 2.21], [0.71, 3.84, 6.56], [0.02, 7.43, 1.45], [6.88, 5.46, 8.89], [0.68, 8.37, 4.46], [3.14, 2.1, 5.65], [10.47, 6.83, 4.79], [8.33, 1.75, 4.94], [0.08, 7.7, 10.7], [3.89, 10.82, 7.52], [8.82, 3.18, 8.62], [8.33, 10.36, 9.62], [10.72, 4.71, 3.87], [3.06, 10.59, 0.61], [11.25, 6.16, 8.98], [8.3, 4.0, 2.97], [3.49, 1.97, 11.33], [7.26, 4.41, 5.78], [0.49, 1.09, 6.96], [5.63, 3.74, 1.23], [5.98, 2.76, 9.79], [6.24, 6.57, 0.09], [4.05, 4.88, 10.22], [5.63, 6.95, 6.67], [3.14, 5.24, 4.57], [7.11, 8.8, 0.16], [7.8, 10.28, 1.9], [1.73, 5.47, 7.93], [5.56, 3.26, 4.29], [3.47, 5.83, 1.54], [10.41, 7.29, 7.08], [10.17, 0.67, 11.1], [1.38, 4.08, 0.29], [4.93, 7.57, 8.78], [0.08, 9.22, 6.54]]}}, "density": {"method": "It's an input.", "g_per_cm3": 2.21}, "pressure": {"method": "The static pressure at that density, in r²SCAN+rVV10 by our DFT code.", "known_error": "It was within 1.5 GPa of VASP's in 19 films. It depends on the quench, and isn't a prediction of a deposited film's stress.", "gpa": 0.4}, "thermal_conductivity": {"method": "Calculated by the harmonic theory of Allen and Feldman, in r²SCAN+rVV10 without spin, by our plane-wave PAW DFT code. That relaxed the cell's atoms again at its volume, to 0.003 eV/Å, and found its force constants by perturbation theory, at 500 eV and the k-point (¼, ¼, ¼). They were interpolated to 4×4×4 wavevectors. The long-ranged forces of the Born charges are left out in this cell, where the filled and empty levels at that k-point, which may be a defect's, lie within 0.5 eV, and the levels there are smeared by 0.05 eV. A mode's diffusivity sums its couplings to the others by the heat flux, and we gave that sum's delta function a Gaussian's standard deviation of 1.5 meV, which is four spacings of the lower half of the modes. The modes have Bose–Einstein statistics, and the structure is frozen at every temperature. Anharmonicity, the long free paths of sound waves, any electrons' heat and a film's interfaces are left out.", "known_error": "It failed its check, and can read far too low. For 17 films of silicon nitride, silicon and carbon at room temperature, it gave a median 0.7 of the measured value, and 0.4 to 1.0 for eight in ten. It told them apart no better than one constant does. Hydrogenated silicon came out at a third of the measured value, and a bulk diamond-like carbon at under a tenth. Three carbon films read 0.8 to 1.5 at room temperature, and 0.4 to 0.9 at 100 K.", "at_300_k_w_per_m_k": 0.612, "along_x_y_and_z_at_300_k_w_per_m_k": [0.398, 0.649, 0.788], "by_temperature_w_per_m_k": {"100 K": 0.29, "150 K": 0.413, "200 K": 0.501, "250 K": 0.565, "300 K": 0.612, "400 K": 0.672, "500 K": 0.708, "600 K": 0.73}}, "run_times": ["r²SCAN+rVV10 relaxation, perturbation theory and Allen–Feldman sums in our DFT code (127 atoms): 827 s on 16 vCPUs (AMD EPYC)."]}